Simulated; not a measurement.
{"formula": "Bi2Se3", "space_group": "R-3m", "property": "infrared spectrum", "method": {"name": "r²SCAN+rVV10, from the harmonic vibrations at Γ and the Born charges, with the response to a field in r²SCAN", "program": "dft", "known_error": "In our tests of r²SCAN on 200 measured infrared and Raman lines of 41 crystals, half of the frequencies were within 1.6% and nine in ten within 7%, soft ones worst, but no intensity was compared with a measurement."}, "notes": ["By symmetry, the optical modes are 2A1g + 2Eg, seen in Raman spectra alone; and 2A2u + 2Eu, seen in infrared spectra alone.", "The lines are at their harmonic, transverse frequencies. Stability away from Γ wasn't calculated. Intensities are areas, averaged over directions and for a mole of the formula as it's written. A relative one has the largest as 100, and is null where symmetry forbids the line. Brackets give the direction of the field that is absorbed. Only the main shares of the kinetic energy are given. A line with no motion named may still stretch bonds.", "The remaining notes are on the crystal's structure and ground state.", "Without spin–orbit coupling, the gap in r²SCAN+rVV10 of a compound of Pb, Bi or Po can be far wider than the real one, as it is in PbTe and Bi₂Te₃.", "With spin–orbit coupling a gap in r²SCAN+rVV10 is usually too narrow, so it needn't be nearer the real one than the gap without."], "caution": "Some of these results are doubtful; see the notes after them.", "structure": {"cell": {"a": 4.144, "c": 29.347}, "sites": [["Bi", "6c", 0, 0, 0.3992], ["Se", "3a", 0, 0, 0], ["Se", "6c", 0, 0, 0.2145]], "relaxed_in": "r²SCAN+rVV10", "starting_structure": "a measured one from the Crystallography Open Database"}, "values": {"infrared_active_lines": 4, "strongest_line_cm-1": 77, "its_intensity_km_per_mol": 2081, "total_intensity_km_per_mol": 2390, "highest_polar_longitudinal_frequency_cm-1": 180, "lines": [{"frequency_cm-1": 40, "symmetry": "Eg", "relative_intensity": null, "raman_active": true, "kinetic_energy": "Bi 84%, Se 16%"}, {"frequency_cm-1": 73, "symmetry": "A1g", "relative_intensity": null, "raman_active": true, "kinetic_energy": "Bi 69%, Se 31%"}, {"frequency_cm-1": 77, "symmetry": "Eu (⊥ c)", "relative_intensity": 100, "raman_active": false, "kinetic_energy": "Se 67%, Bi 33%", "motion": "stretches Bi–Se"}, {"frequency_cm-1": 136, "symmetry": "Eu (⊥ c)", "relative_intensity": 5, "raman_active": false, "kinetic_energy": "Se 97%"}, {"frequency_cm-1": 137, "symmetry": "Eg", "relative_intensity": null, "raman_active": true, "kinetic_energy": "Se 84%, Bi 16%"}, {"frequency_cm-1": 150, "symmetry": "A2u (∥ c)", "relative_intensity": 7, "raman_active": false, "kinetic_energy": "Se 92%", "motion": "stretches Bi–Se"}, {"frequency_cm-1": 170, "symmetry": "A2u (∥ c)", "relative_intensity": 3, "raman_active": false, "kinetic_energy": "Se 72%, Bi 28%"}, {"frequency_cm-1": 183, "symmetry": "A1g", "relative_intensity": null, "raman_active": true, "kinetic_energy": "Se 69%, Bi 31%"}]}, "measured": ["The measured highest Raman-active phonon that isn't an LO mode is 178 cm⁻¹, at 4 K, by Raman scattering, on a single crystal (Tian et al., Physical Review B, 2017).", "A measured frequency includes anharmonicity, which a harmonic one leaves out, and a mode that the measurement doesn't see can lie higher."], "ground_state": {"method": "r²SCAN+rVV10", "program": "dft", "energy_above_hull_meV_per_atom": 0, "magnetic_order": "none"}, "notes_on_the_results": {"notes": ["The measured lines, matched by symmetry and order, are from Boulares et al. (arXiv:1709.05330; at 10 K) and as quoted by Boulares et al. (arXiv:1709.05330; at 15 K).", "The Born charges, as means over directions and each element's atoms, are 5.16 for Bi and −3.44 for Se.", "Spin–orbit coupling closes the gap in r²SCAN+rVV10, so these values, which leave it out, may be far off."]}, "run_times": {"this_property": ["r²SCAN+rVV10 finite-difference Γ-point phonons with their ground state (5 atoms, 338 k-points): 70 s on 16 vCPUs (AMD EPYC).", "r²SCAN DFPT permittivity and Born charges with their ground state (5 atoms, 338 k-points, 3,136-point k-mesh for the field's response in a reduced basis): 23 min on 16 vCPUs (Intel Xeon).", "Together these used 6.4 vCPU-hours."]}}